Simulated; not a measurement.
{"formula": "YbPd3", "space_group": "Pm-3m", "property": "magnetic ground state among collinear orders", "method": {"name": "r²SCAN", "program": "dft", "known_error": "On compounds of Ce, Yb and the actinides in our tests, it told rightly whether a magnet has a net moment or is an antiferromagnet in 29 of 41, and gave moments to 30 of 43 that have no magnetic order."}, "notes": ["The moments are spins alone, and a site's is that within a sphere whose radius is about 0.4 of its atom's shortest bond.", "The values with spin–orbit coupling rest on a further run, with no atom moved and the spins started along c. All the others leave it out.", "r²SCAN binds trivalent Yb too weakly, by about 0.6 eV for each Yb atom beyond its usual error, and divalent YbCl₂ by 0.4, in our tests against measurement. It also puts Yb's filled 4f levels too high, which narrows the gap of a compound of divalent Yb or closes it.", "r²SCAN can give a metal moments that are too large, or that the real one lacks, and can choose the wrong order."], "caution": "Some of these results are doubtful; see the notes after them.", "structure": {"cell": {"a": 4.076}, "sites": [["Yb", "1a", 0, 0, 0], ["Pd", "3c", 0, 0.5, 0.5]], "relaxed_in": "r²SCAN", "starting_structure": "a measured one from the Crystallography Open Database"}, "values": {"magnetic_order": "antiferromagnetic", "kind_of_order_is_decided_in_this_method": false, "net_moment_μB_per_formula_unit": 0.0, "site_moments_μB": {"Yb": [0.61, -0.61]}, "with_spin_orbit": {"sizes_of_spin_moments_μB": {"Yb": 0.51}}, "without_it_on_the_same_k_points": {"sizes_of_spin_moments_μB": {"Yb": 0.61}}, "list_of_orders": [{"order": "the ground state's order (spins opposed in all of the Yb–Yb pairs at 4.08 Å)", "energy_meV_per_magnetic_atom": -1.4}, {"order": "spins opposed in 2/3 of the Yb–Yb pairs at 4.08 Å", "energy_meV_per_magnetic_atom": -1.3}, {"order": "spins opposed in 1/3 of the Yb–Yb pairs at 4.08 Å", "energy_meV_per_magnetic_atom": -1.2}, {"order": "parallel spins", "energy_meV_per_magnetic_atom": 0}]}, "ground_state": {"method": "r²SCAN", "program": "dft", "energy_above_hull_meV_per_atom": 0}, "notes_on_the_results": {"notes": ["By their coarse meshes of k-points, the list's energies can be several meV off.", "The magnetic order is undecided, since the lowest states are too close to rank with confidence. One of them has a net moment of 0.6 μB per formula unit, and the values are for another. Spins are opposed in all of the Yb–Yb pairs at 4.08 Å and in none at 5.76 Å. The spins form alternating (111) layers, 2.4 Å apart.", "This is the lowest state found from five collinear starts. The list's distances and energies, per Yb, are from rougher runs with fewer k-points, on the structure relaxed from parallel spins. With the full k-points, and relaxed only where that promised a gain, this state lies 2.3 meV per Yb below parallel spins. Relaxing this order promised next to no gain, so its structure is the one to which the parallel start relaxed. The list leaves out the state without moments, which lies at +147."]}}